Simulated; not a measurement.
{"formula": "Pd2GeSi", "space_group": "Pmn2_1", "property": "band gap", "method": {"name": "HSE06, without phonons or spin–orbit coupling", "program": "dft", "known_error": "In our tests HSE06 closed several narrow gaps, of up to 0.3 eV, and an optical one of 0.75 eV. A zero can also be false where the real crystal has a lower symmetry."}, "structure": {"cell": {"a": 3.493, "b": 5.707, "c": 6.199}, "sites": [["Pd", "2a", 0, 0.2358, 0], ["Pd", "2a", 0, 0.7576, 0.1181], ["Ge", "2a", 0, 0.5683, 0.7357], ["Si", "2a", 0, 0.0681, 0.3858]], "relaxed_in": "r²SCAN", "starting_structure": "a calculated one from the Open Quantum Materials Database"}, "values": {"band_gap_eV": 0.0}, "ground_state": {"method": "r²SCAN", "program": "dft", "energy_above_hull_meV_per_atom": 52, "band_gap_eV": 0.0, "magnetic_order": "none"}, "run_times": {"this_property": ["HSE06 single point with band energies (8 atoms, 128 k-points, bands at 9 k-points): 28 s on 16 vCPUs (AMD EPYC)."]}}